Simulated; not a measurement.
{"formula": "Cu2HgSiS4", "space_group": "Pmn2_1", "property": "refractive index and optical absorption", "method": {"name": "r²SCAN by independent particles, moved to HSE06's gap, without excitons, local fields, phonons or spin–orbit coupling", "program": "dft", "known_error": "In our tests on 54 crystals with direct gaps over 1.2 eV, it missed the refractive index measured below the gap by 3% on average, while Abbe numbers were about a quarter too high, and absorption near the edge was often only half the measured."}, "notes": ["The onsets share the error of HSE06's gap. In our tests on 80 compounds of Cu or Ag, HSE06 missed the measured gap by 0.35 eV on average, and was usually too narrow.", "The remaining notes are on the crystal's structure and ground state.", "r²SCAN puts Cu's and Ag's filled d levels too high, so such a compound's gap is typically 0.6 to 1.1 eV too narrow, and can close."], "caution": "Some of these results are doubtful; see the notes after them.", "values": {"refractive_index_at_long_wavelengths": 2.67, "electronic_permittivity": 7.12, "refractive_index_at_589_nm": 2.93, "refractive_index_at_589_nm_by_polarisation": {"along a": 2.91, "along b": 2.83, "along c": 3.03}, "birefringence_at_long_wavelengths": 0.104, "birefringence_at_589_nm": 0.2, "abbe_number": null, "onset_of_direct_absorption_at_1_per_μm_eV": 1.74, "onset_above_band_gap_eV": 0.1, "onset_of_direct_absorption_at_10_per_μm_eV": 2.78, "direct_absorption_at_589_nm_per_μm": 3.8, "efficiency_of_an_ideal_solar_cell_0.5_μm_thick_by_direct_absorption_percent": 26.6}, "structure": {"cell": {"a": 7.611, "b": 6.447, "c": 6.267}, "sites": [["Cu", "4b", 0.2489, 0.1734, 0], ["Hg", "2a", 0, 0.3479, 0.4949], ["Si", "2a", 0, 0.6812, 0.0056], ["S", "2a", 0, 0.3575, 0.0894], ["S", "2a", 0, 0.7117, 0.6648], ["S", "4b", 0.2228, 0.8407, 0.1362]], "relaxed_in": "r²SCAN", "starting_structure": "a calculated one from the Materials Project"}, "ground_state": {"method": "r²SCAN", "program": "dft", "energy_above_hull_meV_per_atom": 0, "magnetic_order": "none"}, "notes_on_the_results": {"notes": ["Every transition is moved up by 0.90 eV, which makes the least direct gap 1.64 eV, as in HSE06. That is also its band gap.", "The transition across r²SCAN's least direct gap, at Γ, is weak: its Kane energy 2|p|²/m is 0.58 eV, as a mean over polarisations (1.8 along a, 0.00 along b and 0.00 along c). The first transition at that point whose mean Kane energy is 1 eV or more lies 0.14 eV higher.", "Some polarisation reaches 1 per μm at 1.66 eV, and at 1.80 eV all of them do, a spread of 0.14 eV. By axis, it is first reached at 1.66 eV along a, 1.76 eV along b and 1.80 eV along c.", "Up to 9 eV, the mean ε₂, smoothed, has peaks of 9.8 at 5.3 eV and 7.6 at 8.2 eV.", "Light of 589 nm lies above the direct gap, so the index there is the real part of a complex one, which we haven't tested and which can change fast with the wavelength. The mean index rises by 0.0402 from 656 to 486 nm, for an Abbe number of 48.0, which doesn't count, since the crystal absorbs at or near those wavelengths.", "Sunlight (AM1.5G) offers 24.4 mA/cm² above the band gap of 1.64 eV, of which a film 500 nm thick on a mirror, with no reflection at its front, absorbs 21.6. With only the radiative loss of a perfect absorber with that gap, a film's efficiency would be 26.6%. That is as uncertain as the absorption near the edge.", "The shift exceeds the gap that it corrects, so the strength of the absorption near the edge is uncertain. If p, d or f levels of Hg form a band edge, spin–orbit coupling mixes them, which can brighten a weak or forbidden transition, though not one that parity forbids, and can shrink the spread between polarisations."]}, "run_times": {"this_property": ["HSE06 single point with band energies (16 atoms, 54 k-points, bands at 2 k-points): 1.7 min on 16 vCPUs (AMD EPYC).", "r²SCAN single point with independent-particle optics, 2 runs (16 atoms, 120 k-points): 51 s (1 k-point for the optics, 23 empty bands) and 13 min (60 empty bands) on 4 vCPUs (Intel Xeon).", "Together these used 81 vCPU-minutes."]}}